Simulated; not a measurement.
{"formula": "CeSi", "space_group": "Pnma", "property": "formation and cohesive energy", "units": {"formation energy": "eV per atom", "cohesive energy": "eV per atom"}, "notes": ["The measured volume is a single paper's, mostly at room temperature, and other papers' can differ from it by 1 or 2%.", "These energies are for 0 K, without zero-point motion, and without spin–orbit coupling unless their method names it.", "The starting structure is a measured one from the Crystallography Open Database, with 8 atoms in the primitive cell.", "Each ground state has the lowest of a few collinear magnetic orders, which needn't be the real crystal's.", "A method without structure_from relaxed the crystal itself. Its time sums all of its runs on this crystal, with any search of magnetic orders. A method with structure_from starts from that ground state, whose runs its time leaves out, and so does one with relaxed_again_from, which then relaxes the crystal by its own method. Runs on elements and free atoms, which many crystals share, are mostly left out too. Machines differ, so like runs' times can differ severalfold. K-points are counted before symmetry."], "calculated": {"learned potentials": [{"method": "MACE-MPA-0 (a learned potential that was trained on PBE), at its own relaxed structure and not DFT's", "program": "UPET 0.3.1; MACE 0.3.16; ASE 3.30", "values": {"formation energy": -0.66}, "vCPU_hours": 0.43, "longest_run": "The learned potentials MACE-MPA-0, PET-OMat and PET-OMATPES, relaxation in each (36 atoms): 36 s on 4 vCPUs (Intel Xeon)", "time_is_shared_with": ["PET-OMATPES", "PET-OMat"]}, {"method": "PET-OMat (a learned potential that was trained on PBE), at its own relaxed structure and not DFT's", "program": "UPET 0.3.1; MACE 0.3.16; ASE 3.30", "values": {"formation energy": -0.66}, "vCPU_hours": 0.43, "longest_run": "The learned potentials MACE-MPA-0, PET-OMat and PET-OMATPES, relaxation in each (36 atoms): 36 s on 4 vCPUs (Intel Xeon)", "time_is_shared_with": ["PET-OMATPES", "MACE-MPA-0"]}, {"method": "PET-OMATPES (a learned potential that was trained on r²SCAN), at its own relaxed structure and not DFT's", "program": "UPET 0.3.1; MACE 0.3.16; ASE 3.30", "values": {"formation energy": -0.753}, "vCPU_hours": 0.43, "longest_run": "The learned potentials MACE-MPA-0, PET-OMat and PET-OMATPES, relaxation in each (36 atoms): 36 s on 4 vCPUs (Intel Xeon)", "time_is_shared_with": ["PET-OMat", "MACE-MPA-0"]}], "the local density approximation": [{"method": "LDA", "program": "our DFT code", "notes": ["Its PAW files were made for PBE, and in tests two programs' LDA formation energies typically differed by 0.01 eV per atom, and by 0.02 in oxides."], "values": {"formation energy": -0.584}, "volume_above_measured_percent": -10.9, "magnetic_order": "ferromagnetic, undecided", "vCPU_hours": 3.0, "longest_run": "Our DFT code, LDA single point (8 atoms, 200 k-points, spin-polarised, light settings): 3.4 min on 4 vCPUs (Intel Xeon)"}], "GGAs": [{"method": "AM05", "program": "VASP 6.6.1", "values": {"formation energy": -0.654}, "volume_above_measured_percent": -8.9, "magnetic_order": "ferromagnetic, undecided"}, {"method": "BLYP", "program": "our DFT code", "values": {"formation energy": -0.558}, "volume_above_measured_percent": 2.3, "magnetic_order": "ferromagnetic, undecided", "vCPU_hours": 2.8, "longest_run": "Our DFT code, BLYP single point (8 atoms, 432 k-points, spin-polarised): 2.0 min on 4 vCPUs (AMD EPYC)"}, {"method": "PBE", "program": "VASP 6.6.1", "values": {"formation energy": -0.653}, "volume_above_measured_percent": -4.3, "magnetic_order": "ferromagnetic, undecided"}, {"method": "PBE", "program": "our DFT code", "values": {"formation energy": -0.652}, "volume_above_measured_percent": -4.5, "magnetic_order": "ferromagnetic, undecided", "vCPU_hours": 4.2, "longest_run": "Our DFT code, PBE single point (8 atoms, 200 k-points, spin-polarised, light settings): 8.4 min on 4 vCPUs (Intel Xeon)"}, {"method": "PBEsol", "program": "our DFT code", "values": {"formation energy": -0.633}, "volume_above_measured_percent": -8.7, "magnetic_order": "ferromagnetic, undecided", "vCPU_hours": 4.4, "longest_run": "Our DFT code, PBEsol single point (8 atoms, 200 k-points, spin-polarised, light settings): 3.7 min on 4 vCPUs (Intel Xeon)"}, {"method": "PBEsol", "program": "VASP 6.6.1", "values": {"formation energy": -0.635}, "volume_above_measured_percent": -8.5, "magnetic_order": "ferromagnetic, undecided"}, {"method": "revPBE", "program": "our DFT code", "values": {"formation energy": -0.665}, "volume_above_measured_percent": -2.6, "magnetic_order": "ferromagnetic", "vCPU_hours": 4.2, "longest_run": "Our DFT code, revPBE relaxation (16 atoms, 216 k-points, spin-polarised, 4 steps): 5.6 min on 16 vCPUs (Intel Xeon)"}, {"method": "RPBE", "program": "our DFT code", "values": {"formation energy": -0.669}, "volume_above_measured_percent": -1.8, "magnetic_order": "ferromagnetic", "vCPU_hours": 3.6, "longest_run": "Our DFT code, RPBE relaxation (16 atoms, 216 k-points, spin-polarised, 4 steps): 3.9 min on 16 vCPUs (AMD EPYC)"}], "GGAs with dispersion forces": [{"method": "BEEF-vdW", "program": "VASP 6.6.1", "values": {"formation energy": -0.668}, "volume_above_measured_percent": -2.2, "magnetic_order": "ferromagnetic"}, {"method": "optB86b-vdW", "program": "VASP 6.6.1", "values": {"formation energy": -0.625}, "volume_above_measured_percent": -5.8, "magnetic_order": "ferromagnetic, undecided"}, {"method": "optB88-vdW", "program": "VASP 6.6.1", "values": {"formation energy": -0.602}, "volume_above_measured_percent": -3.4, "magnetic_order": "ferromagnetic, undecided"}, {"method": "PBE+D3", "program": "our DFT code", "values": {"formation energy": -0.647}, "volume_above_measured_percent": -8.6, "magnetic_order": "ferromagnetic, undecided", "vCPU_hours": 3.0, "longest_run": "Our DFT code, PBE+D3 single point (8 atoms, 200 k-points, spin-polarised, light settings): 7.2 min on 4 vCPUs (Intel Xeon)"}, {"method": "rev-vdW-DF2", "program": "VASP 6.6.1", "values": {"formation energy": -0.623}, "volume_above_measured_percent": -5.6, "magnetic_order": "ferromagnetic, undecided"}, {"method": "revPBE+D3", "program": "our DFT code", "values": {"formation energy": -0.656}, "volume_above_measured_percent": -10.1, "magnetic_order": "ferromagnetic, undecided", "vCPU_hours": 3.2, "longest_run": "Our DFT code, revPBE+D3 single point (16 atoms, 240 k-points, spin-polarised): 2.7 min on 16 vCPUs (Intel Xeon)"}, {"method": "rVV10", "program": "VASP 6.6.1", "values": {"formation energy": -0.591}, "volume_above_measured_percent": -2.2, "magnetic_order": "ferromagnetic, undecided"}, {"method": "vdW-DF-cx", "program": "VASP 6.6.1", "values": {"formation energy": -0.628}, "volume_above_measured_percent": -7.2, "magnetic_order": "ferromagnetic, undecided"}, {"method": "vdW-DF2", "program": "VASP 6.6.1", "values": {"formation energy": -0.542}, "volume_above_measured_percent": 5.6, "magnetic_order": "ferromagnetic, undecided"}, {"method": "vdW-DF3-opt2", "program": "VASP 6.6.1", "values": {"formation energy": -0.622}, "volume_above_measured_percent": -6.1, "magnetic_order": "ferromagnetic, undecided"}, {"method": "BEEF-vdW, with its ensemble's spread", "program": "VASP 6.6.1", "relaxed_again_from": "r²SCAN", "magnetic_order_of_its_ground_state": "ferromagnetic, undecided", "uncertainty_of_the_calculation": {"formation energy": 0.13}, "values": {"formation energy": -0.668}}], "meta-GGAs": [{"method": "MS2", "program": "VASP 6.6.1", "notes": ["In our tests on magnetic metals, MS2's runs in VASP on one structure settled in states up to 0.17 eV per atom apart."], "values": {"formation energy": -0.639}, "volume_above_measured_percent": -2.7, "magnetic_order": "antiferromagnetic, undecided"}, {"method": "revTPSS", "program": "VASP 6.6.1", "notes": ["In our tests this functional took one or more elements, which it isn't run on, to energies that seem too low by over 0.1 eV per atom. A compound could do the same."], "values": {"formation energy": -0.704}, "volume_above_measured_percent": -6.9, "magnetic_order": "ferromagnetic, undecided"}, {"method": "r²SCAN", "program": "our DFT code", "values": {"formation energy": -0.743, "cohesive energy": 5.06}, "volume_above_measured_percent": 0.1, "magnetic_order": "ferromagnetic, undecided", "vCPU_hours": 51, "longest_run": "Our DFT code, r²SCAN relaxation (16 atoms, 216 k-points, spin-polarised, 7 steps): 36 min on 32 vCPUs (AMD EPYC)"}, {"method": "r²SCAN+D3", "program": "our DFT code", "values": {"formation energy": -0.727}, "volume_above_measured_percent": -1.9, "magnetic_order": "ferromagnetic, undecided", "vCPU_hours": 24, "longest_run": "Our DFT code, r²SCAN+D3 single point (16 atoms, 96 k-points, spin-polarised, light settings): 19 min on 16 vCPUs (Intel Xeon)"}, {"method": "r²SCAN+D4", "program": "our DFT code", "values": {"formation energy": -0.744}, "volume_above_measured_percent": -1.0, "magnetic_order": "antiferromagnetic, undecided", "vCPU_hours": 46, "longest_run": "Our DFT code, r²SCAN+D4 single point (32 atoms, 56 k-points, spin-polarised, light settings): 27 min on 16 vCPUs (Intel Xeon)"}, {"method": "r²SCAN+rVV10", "program": "our DFT code", "values": {"formation energy": -0.726, "cohesive energy": 5.31}, "volume_above_measured_percent": -1.2, "magnetic_order": "antiferromagnetic, undecided", "vCPU_hours": 35, "longest_run": "Our DFT code, r²SCAN+rVV10 single point (32 atoms, 56 k-points, spin-polarised, light settings): 28 min on 16 vCPUs (Intel Xeon)"}, {"method": "SCAN", "program": "VASP 6.6.1", "values": {"formation energy": -0.692}, "volume_above_measured_percent": -3.0, "magnetic_order": "ferromagnetic, undecided"}], "hybrid functionals": [{"method": "HSE06", "program": "our DFT code", "notes": ["Elemental Ce has several states of the f electrons in HSE06, and we haven't checked that the lowest is found. So a formation energy is less sure than usual."], "values": {"formation energy": -0.875}, "volume_above_measured_percent": 1.0, "magnetic_order": "ferromagnetic", "vCPU_hours": 121, "longest_run": "Our DFT code, HSE06 single point (16 atoms, 63 k-points, spin-polarised): 46 min on 32 vCPUs (AMD EPYC)", "notes_on_the_results": {"notes": ["Its formation energy is from distorted fcc Ce (space group I4/mmm, ferromagnetic in the lowest state that our search found in HSE06) and Si (space group Fd-3m)."]}}, {"method": "HSE06+D3", "program": "our DFT code", "notes": ["Elemental Ce has several states of the f electrons in HSE06+D3, and we haven't checked that the lowest is found. So a formation energy is less sure than usual."], "values": {"formation energy": -0.938}, "volume_above_measured_percent": -4.2, "magnetic_order": "ferromagnetic", "vCPU_hours": 192, "longest_run": "Our DFT code, HSE06+D3 relaxation (16 atoms, 63 k-points, spin-polarised, 6 steps): 2.6 h on 32 vCPUs (Intel Xeon)", "notes_on_the_results": {"notes": ["Its formation energy is from distorted fcc Ce (space group I4/mmm, ferromagnetic in the lowest state that our search found in HSE06+D3) and Si (space group Fd-3m)."]}}, {"method": "r²SCAN0", "program": "our DFT code", "notes": ["Elemental Ce has several states of the f electrons in r²SCAN0, and we haven't checked that the lowest is found. So a formation energy is less sure than usual."], "values": {"formation energy": -0.947}, "volume_above_measured_percent": 1.8, "magnetic_order": "ferromagnetic", "vCPU_hours": 178, "longest_run": "Our DFT code, r²SCAN0 single point (16 atoms, 63 k-points, spin-polarised): 2.5 h on 32 vCPUs (AMD EPYC)", "notes_on_the_results": {"notes": ["Its formation energy is from distorted fcc Ce (space group I4/mmm, ferromagnetic in the lowest state that our search found in r²SCAN0) and Si (space group Fd-3m)."]}}]}, "without_a_value": [{"methods": ["HSEsol in our DFT code", "PBE0 in our DFT code", "B3LYP in our DFT code", "r²SCANh in our DFT code", "LAK in VASP", "r²SCAN in VASP", "r²SCAN-L in VASP", "OFR2 in VASP"], "why": "It gave no result. The electrons did not reach self-consistency."}, {"methods": ["r²SCAN in ABINIT"], "why": "Our set-up doesn't run it."}, {"methods": ["AFQMC on cohesion, on r²SCAN in our DFT code"], "why": "Our set-up doesn't run it: This set-up of AFQMC has no energy for a free atom of Ce."}, {"methods": ["diffusion Monte Carlo on cohesion, on r²SCAN in our DFT code"], "why": "Our set-up doesn't run it: This tool has no energy for a free atom of Ce."}, {"methods": ["the RPA on formation and cohesion, on r²SCAN in our DFT code"], "why": "It gave no result. r²SCAN's electrons, on which the RPA rests, did not reach self-consistency."}]}